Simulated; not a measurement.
{"formula": "RbCu3O2", "space_group": "P-3m1", "property": "orbital make-up of the electronic states", "method": {"name": "r²SCAN, with Löwdin's projections of the states", "program": "our DFT code", "known_error": "In our tests on 61 crystals, our DFT code and VASP agreed within 0.05 eV on a centre and 1 point on a share nine times in ten, but another choice of orbitals often changes a share by 10 to 60% of itself, and typically moves a centre by 0.1 eV, or by 0.3 for an early metal's d and 0.7 for a metal's p."}, "notes": ["Our DFT code projects the states on free atoms' orbitals, made orthogonal by Löwdin's method, and our own script averages over energy, so counts and shares are approximate.", "A shell's centre is the mean energy of the middle 80% of its filled states, over all its element's atoms, and its marks are the means around their 10% and 90% points. Its count includes its share of the bonds, so a formally empty shell has one too.", "What a shell has below the lowest energy that is counted, as in the 2s bands of N, O and F, is left out, so its count can be short.", "Energies are from the valence-band top, and states are counted down to −12 eV, or −17 for Rb 4p. A shell may have gaps between its marks, so its centre is a mean and needn't be a level. Weight in a distant band can pull a mark far out, and the centre too.", "The shares of the highest filled and the lowest empty state are means over any states that are degenerate with them. Those within 0.3 eV can differ, since a flatter band nearby can outweigh that state.", "These states are calculated without spin–orbit coupling, which would split Rb 4p.", "The remaining notes are on the crystal's structure and ground state.", "r²SCAN binds monovalent Cu in oxides too weakly against divalent Cu and the metal, by about 0.1 eV for each Cu atom in our test against measurement. So it makes Cu₂O unstable against CuO and Cu, though the real one is stable.", "r²SCAN puts Cu's and Ag's filled d levels too high, so such a compound's gap is typically 0.8 to 1.5 eV too narrow, and can close."], "caution": "Some of these results are doubtful; see the notes after them.", "structure": {"cell": {"a": 5.062, "c": 5.26}, "sites": [["Rb", "1a", 0, 0, 0], ["Cu", "3f", 0.5, 0, 0.5], ["O", "2d", "1/3", "2/3", 0.289]], "relaxed_in": "r²SCAN", "starting_structure": "a calculated one, made by putting other elements into a structure from the Materials Project or the Crystallography Open Database and relaxing it with the learned potential PET-OMat"}, "values": {"filled_shells": {"Rb 4p": {"electrons_per_atom": 6.0, "centre_eV": -11.44, "lower_mark_eV": -11.5, "upper_mark_eV": -11.4}, "Cu 3d": {"electrons_per_atom": 9.6, "centre_eV": -2.39, "lower_mark_eV": -4.6, "upper_mark_eV": -1.3}, "O 2p": {"electrons_per_atom": 5.1, "centre_eV": -4.82, "lower_mark_eV": -6.3, "upper_mark_eV": -1.3}}, "shares_within_0.3_eV_of_the_valence_band_top_percent": {"Cu 3d": 64, "O 2p": 25, "the rest": 12}, "shares_within_0.3_eV_of_the_conduction_band_bottom_percent": {"Cu 3d": 27, "O 2p": 15, "the rest": 57}, "shares_of_the_highest_filled_state_percent": {"Cu 3d": 64, "O 2p": 27, "the rest": 9}, "shares_of_the_lowest_empty_state_percent": {"Cu 3d": 29, "O 2p": 13, "the rest": 58}}, "ground_state": {"method": "r²SCAN", "program": "our DFT code", "energy_above_hull_meV_per_atom": 11, "magnetic_order": "none"}, "notes_on_the_results": {"notes": ["The highest energy at which Rb 4p holds most of the states is −11.36 eV, and the next band begins 4.85 eV above that.", "The rest of the states lies in shells that aren't named, such as most elements' outer s, or in no orbital, as between the atoms. At the conduction-band bottom it is so large that the named shells are a poor description. Most metals' empty p shells aren't projected on, so their neighbours' counts and shares take in part of that weight."]}, "run_times": {"this_property": ["Our DFT code, r²SCAN single point with density of states (6 atoms, 180 k-points, 1,859-point k-mesh for the density of states): 29 s on 4 vCPUs (Intel Xeon)."]}}